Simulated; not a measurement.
{"formula": "SrCa3Ru4O12", "space_group": "Pm", "property": "relaxed structure and formation energy", "method": {"name": "r²SCAN", "program": "dft", "known_error": "On oxides and halides in our tests, it missed measured formation enthalpies by 0.07 eV per atom and volumes by 1% on average. Its competing phases and elements may have used any of our builds. Put on one zero, their energies agreed within 0.13 meV per atom in nine of ten, but about one magnetic run in fifty ended in another state."}, "notes": ["A learned potential took the relaxation's first steps, and DFT finished it. No distortion of lower symmetry was looked for, except any that an order of spins or orbitals brings, so the crystal may be unstable against one.", "The hull is built from a list of measured and predicted phases of these elements, in the same method. Most of those were relaxed by a learned potential and then loosely by DFT, which in a few left the potential's cell as it was.", "In our tests the cohesive energies of 22 transition metals missed by 0.4 eV per atom on average, and a compound carries its elements' errors in proportion.", "The states at the Fermi level are averaged over about 0.1 eV.", "A label such as Ca1 counts that element's sites, in the structure's order.", "The formation energy is relative to fcc Sr (ferromagnetic in r²SCAN, unlike the real metal; the moments lower that metal by about 8 meV per Sr atom), fcc Ca, hcp Ru and O₂ molecules.", "Our list of phases has no other structure of this formula, so none was compared.", "The relaxed crystal is itself among the listed phases, one from the Materials Project.", "Without a U, r²SCAN can turn an insulating oxide or halide with moments into a metal.", "The calculation leaves out spin–orbit coupling, which is strong on Ru, and can change or remove the moments, and with them the order and any gap.", "r²SCAN can give a metal moments that are too large, or that the real one lacks, and can choose the wrong order."], "values": {"formation_energy_eV_per_atom": -2.061, "energy_above_hull_meV_per_atom": 8, "cohesive_energy_eV_per_atom": 5.43, "band_gap_eV": 0.0, "states_at_fermi_level_per_eV_per_atom": 0.34, "unenhanced_sommerfeld_coefficient_mJ_per_K2_per_mol_of_atoms": 0.8, "density_g_per_cm3": 5.78, "volume_Å3_per_atom": 11.56, "magnetic_order": "ferromagnetic", "kind_of_order_is_decided_in_this_method": true, "net_moment_μB_per_formula_unit": 8.0, "dimensions_of_bonding": 3, "is_polar": true, "nearest_neighbours_Å": {"Ru–O": 1.97, "Ca–O": 2.32, "Sr–O": 2.42}, "neighbours": {"Sr": "10 O (8 at 2.42 to 2.71 and 2 at 3.04 to 3.09 Å) [2 more O at 3.39 Å]", "Ca1 and Ca2": "8 O at 2.32 to 2.73 Å [1 more O at 3.13 to 3.15 Å]", "Ca3": "8 O at 2.33 to 2.64 Å [2 more O at 3.16 to 3.24 Å]", "Ru1 and Ru2": "6 O at 1.97 to 2.01 Å [RuO₆ octahedron, angles 87 to 94°]", "O1": "2 Ru at 1.99 Å (157° apart), 1 Ca at 2.37 Å and 1 Sr at 2.42 Å", "O2": "2 Ru at 2.01 Å (152° apart), 1 Ca at 2.32 Å and 2 Sr at 2.55 and 3.09 Å", "O3 and O4": "2 Ru at 1.97 Å (150 to 151° apart) and 2 Ca at 2.32 to 2.41 Å", "O5 and O8": "2 Ru at 1.98 to 2.01 Å (151 to 155° apart), 1 Sr at 2.43 to 2.71 Å and 2 Ca at 2.36 to 2.64 Å", "O6": "2 Ru at 2.00 Å (149° apart), 2 Ca at 2.35 and 2.66 Å and 1 Sr at 2.67 Å", "O7": "2 Ru at 2.00 Å (151° apart) and 3 Ca (1 at 2.35, 1 at 2.55 and 1 at 2.73 Å)"}, "shortest_distances_of_other_pairs_Å": {"Ca–Ru": 3.12, "Sr–Ru": 3.19, "Sr–Ca": 3.75, "Ca–Ca": 3.76, "Ru–Ru": 3.82}, "lowest_mixture_of_other_formulas": [{"formula": "CaRuO3", "space_group": "Pnma", "share_of_atoms": 0.75, "formation_energy_eV_per_atom": -2.075, "structure_is_from": "the Materials Project"}, {"formula": "SrRuO3", "space_group": "Pnma", "share_of_atoms": 0.25, "formation_energy_eV_per_atom": -2.052, "structure_is_from": "the Materials Project"}], "energy_above_that_mixture_meV_per_atom": 8}, "structure": {"cell": {"a": 5.409, "b": 7.715, "c": 5.54, "beta": 89.96}, "sites": [["Sr", "1a", -0.0012, 0, -0.0011], ["Ca", "1a", 0.4767, 0, 0.508], ["Ca", "1b", 0.5036, 0.5, 0.4032], ["Ca", "1b", 0.9784, 0.5, 0.8992], ["Ru", "2c", 0.49, 0.2527, 0.956], ["Ru", "2c", 0.9916, 0.2522, 0.4551], ["O", "1a", 0.5565, 0, 0.9287], ["O", "1a", 0.9018, 0, 0.4492], ["O", "1b", 0.0808, 0.5, 0.4749], ["O", "1b", 0.4006, 0.5, 0.984], ["O", "2c", 0.1984, 0.2156, 0.7448], ["O", "2c", 0.2936, 0.2074, 0.2553], ["O", "2c", 0.6952, 0.299, 0.6622], ["O", "2c", 0.7894, 0.2973, 0.1602]], "relaxed_in": "r²SCAN", "before_relaxation": {"source": "a calculated one from the Materials Project", "space_group": "Pm", "cell": {"a": 5.473, "b": 7.793, "c": 5.61, "beta": 90.08}, "sites": [["Sr", "1a", 0, 0, 0], ["Ca", "1a", 0.4785, 0, 0.5063], ["Ca", "1b", 0.5006, 0.5, 0.4054], ["Ca", "1b", 0.9789, 0.5, 0.9033], ["Ru", "2c", 0.49, 0.2526, 0.956], ["Ru", "2c", 0.9907, 0.2522, 0.4558], ["O", "1a", 0.558, 0, 0.9277], ["O", "1a", 0.8985, 0, 0.4454], ["O", "1b", 0.0815, 0.5, 0.4814], ["O", "1b", 0.3983, 0.5, 0.9845], ["O", "2c", 0.1979, 0.2124, 0.7444], ["O", "2c", 0.2948, 0.2057, 0.2569], ["O", "2c", 0.6917, 0.2996, 0.6595], ["O", "2c", 0.7906, 0.3004, 0.1596]]}}, "notes_on_the_results": {"notes": ["Through its 10 O, Sr shares faces with 1 Ca and 4 Ru, edges with 4 Ca and 4 Ru, and corners with 4 Sr and 5 Ca. Through its 8 O, Ca1 shares faces with 1 Sr and 2 Ru, edges with 2 Sr, 2 Ca and 4 Ru, and corners with 1 Sr, 4 Ca and 2 Ru. Through its 8 O, Ca2 shares faces with 2 Ru, edges with 4 Ca and 4 Ru, and corners with 4 Sr, 2 Ca and 2 Ru. Through its 8 O, Ca3 shares faces with 2 Ru, edges with 2 Sr, 2 Ca and 4 Ru, and corners with 6 Ca and 2 Ru. Through its 6 O, Ru1 shares faces with 1 Sr and 2 Ca, edges with 1 Sr and 2 Ca, and corners with 2 Ca and 6 Ru (Ru–O–Ru 149 to 157°). Through its 6 O, Ru2 shares faces with 1 Sr and 1 Ca, edges with 1 Sr and 4 Ca, and corners with 1 Ca and 6 Ru (Ru–O–Ru 149 to 155°)."]}, "run_times": {"relaxation_and_ground_state": ["The learned potential PET-MAD, first guess at the structure, which DFT may not use (20 atoms): 11 s on 4 vCPUs (AMD EPYC).", "r²SCAN single point, 6 runs: from 21 s (20 atoms, 36 k-points, spin-polarised) to 2.7 min (40 atoms, 60 k-points, spin-polarised, light settings) on 4 vCPUs, summing to 6.5 min.", "r²SCAN single point, 37 runs (spin-polarised): from 15 s (20 atoms, 108 k-points, light settings) to 3.1 min (40 atoms, 240 k-points) on 16 vCPUs, summing to 28 min.", "r²SCAN single point, 2 runs (40 atoms, spin-polarised): 4 s (75 k-points, light settings) and 8 s (240 k-points) on one H100 GPU.", "r²SCAN relaxation, 6 runs (spin-polarised): from 32 s (20 atoms, 180 k-points, 5 steps) to 2.9 min (40 atoms, 90 k-points, 5 steps) on 16 vCPUs, summing to 11 min.", "r²SCAN relaxation (40 atoms, 240 k-points, spin-polarised, 4 steps): 11 s on one H100 GPU.", "r²SCAN single point with band energies, 3 runs (20 atoms, 480 k-points, spin-polarised): from 50 s (bands at 10 k-points) to 78 s (bands at 280 k-points) on 16 vCPUs (AMD EPYC), summing to 3.3 min.", "Together these used 12 vCPU-hours and 23 s of an H100."]}}